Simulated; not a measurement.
{"formula": "SrIn2O4", "space_group": "Pnma", "property": "the band gap as a Kohn–Sham gap plus an explicit derivative discontinuity", "method": {"name": "the GLLB-SC potential, starting from the crystal as relaxed in r²SCAN", "program": "GPAW 26.7.0", "run_in": "GLLB-SC", "in_general": "Kuisma and colleagues' potential (2010) models exact exchange, and jumps when an electron is added. It runs self-consistently on the ground state's structure, in any antiferromagnetic order, without spin–orbit coupling. Against measured gaps (Tran and Blaha's list, 2017), at measured cells, ours err by 0.35 eV without bias for 29 common s–p semiconductors. They average 0.8 eV too high for 19 wide-gap insulators, and 0.9 too low for four copper(I) compounds. GPAW gives the levels and the discontinuity, and our own scripts find the band edges. Any check in JDFTx uses pseudopotentials from an atomic solver of our own, since it can't read GPAW's files."}, "values": {"band_gap_in_GLLB-SC_in_eV": 4.06, "excess_of_the_least_direct_gap_over_the_band_gap_in_GLLB-SC_in_eV": 0.04}, "structure": {"cell": {"a": 9.85, "b": 3.276, "c": 11.531}, "sites": [["Sr", "4c", 0.2442, 0.25, 0.1526], ["In", "4c", 0.0695, 0.25, 0.3887], ["In", "4c", 0.0812, 0.25, 0.8939], ["O", "4c", 0.0805, 0.25, 0.5745], ["O", "4c", 0.2933, 0.25, 0.8334], ["O", "4c", 0.3792, 0.25, 0.5211], ["O", "4c", 0.4773, 0.25, 0.2828]], "relaxed_in": "r²SCAN", "starting_structure": "a measured one from the Crystallography Open Database"}, "notes_on_the_results": {"notes": ["Band gap in GLLB-SC, by GPAW, on the structure that r²SCAN gave: 4.06 eV, indirect, from a point near k = (0, 0.21, 0.44) to Γ. The least direct gap is 4.10 eV, at Γ. Here k is in the reciprocal axes of the conventional cell.", "The Kohn–Sham levels lie 2.87 eV apart, and the derivative discontinuity raises the empty ones by 1.19 eV.", "Band gap in r²SCAN itself, by our DFT code in the ground state: 2.59 eV, indirect, from a point near k = (0, 0.19, 0.41) to Γ."]}, "run_times": {"this_calculation": ["GPAW, GLLB-SC ground state and band-edge search (28 atoms, 24 k-points): 25 min on 16 vCPUs (AMD EPYC)."]}}